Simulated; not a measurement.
{"formula": "KZnF3", "space_group": "Pm-3m", "property": "orbital make-up of the electronic states", "method": {"name": "r²SCAN, with Löwdin's projections of the states", "program": "our DFT code", "known_error": "In our tests on 61 crystals, our DFT code and VASP agreed within 0.05 eV on a centre and 1 point on a share nine times in ten, but another choice of orbitals often changes a share by 10 to 60% of itself, and typically moves a centre by 0.1 eV, or by 0.3 for an early metal's d and 0.7 for a metal's p."}, "notes": ["Our DFT code projects the states on free atoms' orbitals, made orthogonal by Löwdin's method, and our own script averages over energy, so counts and shares are approximate.", "A shell's centre is the mean energy of the middle 80% of its filled states, over all its element's atoms, and its marks are the means around their 10% and 90% points. Its count includes its share of the bonds, so a formally empty shell has one too.", "What a shell has below the lowest energy that is counted, as in the 2s bands of N, O and F, is left out, so its count can be short.", "In our tests against measurement (in arXiv:1505.05245 and arXiv:2007.11150), r²SCAN put the d states of Zn and Cd 1.6 to 3.2 eV too high.", "Energies are from the valence-band top, and states are counted down to −12 eV, or −17 for K 3p and Zn 3d. A shell may have gaps between its marks, so its centre is a mean and needn't be a level. Weight in a distant band can pull a mark far out, and the centre too.", "The shares of the highest filled and the lowest empty state are means over any states that are degenerate with them. Those within 0.3 eV can differ, since a flatter band nearby can outweigh that state.", "The remaining notes are on the crystal's structure and ground state.", "The gap of a halide in r²SCAN is typically 25 to 35% too narrow, by our tests."], "caution": "Some of these results are doubtful; see the notes after them.", "values": {"filled_shells": {"K 3p": {"electrons_per_atom": 6.0, "centre_eV": -10.81, "lower_mark_eV": -10.9, "upper_mark_eV": -10.7}, "Zn 3d": {"electrons_per_atom": 10.0, "centre_eV": -3.31, "lower_mark_eV": -4.9, "upper_mark_eV": -1.4}, "F 2p": {"electrons_per_atom": 5.8, "centre_eV": -2.76, "lower_mark_eV": -5.0, "upper_mark_eV": -1.5}}, "shares_within_0.3_eV_of_the_valence_band_top_percent": {"F 2p": 57, "Zn 3d": 42, "the rest": 1}, "shares_within_0.3_eV_of_the_conduction_band_bottom_percent": {"F 2p": 2, "the rest": 98}, "shares_of_the_highest_filled_state_percent": {"F 2p": 58, "Zn 3d": 41}, "shares_of_the_lowest_empty_state_percent": {"the rest": 100}}, "structure": {"cell": {"a": 4.046}, "sites": [["K", "1a", 0, 0, 0], ["Zn", "1b", 0.5, 0.5, 0.5], ["F", "3c", 0, 0.5, 0.5]], "relaxed_in": "r²SCAN", "starting_structure": "a measured one from the Crystallography Open Database"}, "ground_state": {"method": "r²SCAN", "program": "our DFT code", "energy_above_hull_meV_per_atom": 0, "magnetic_order": "none"}, "notes_on_the_results": {"notes": ["The highest energy at which K 3p holds most of the states is −10.71 eV, and the next band begins 4.45 eV above that.", "The rest of the states lies in shells that aren't named, such as most elements' outer s, or in no orbital, as between the atoms. At the conduction-band bottom it is so large that the named shells are a poor description. Most metals' empty p shells aren't projected on, so their neighbours' counts and shares take in part of that weight."]}, "run_times": {"this_property": ["Our DFT code, r²SCAN single point with density of states (5 atoms, 6×6×6 k-mesh, 14×14×14 k-mesh for the density of states): 5 s on 4 vCPUs (AMD EPYC)."]}}